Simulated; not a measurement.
{"formula": "ZnSeO4·H2O", "space_group": "C2/c", "property": "lattice thermal conductivity", "of": {"temperature_K": 600}, "method": {"name": "the phonons' Boltzmann equation with three-phonon, four-phonon and isotope scattering, and wave-like tunnelling between branches, on forces from r²SCAN", "program": "The DFT code, phono3py 4.13 and FourPhonon 1.3, with our own scripts for the force constants", "known_error": "In our tests near 300 K, some in PBEsol, crystals that were too anharmonic for this method or had imaginary modes came out at 0.3 to 4 times the measured value."}, "notes": ["The crystal is taken as perfectly ordered, and any mixing of its elements on one kind of site, as in a solid solution, would usually lower the conductivity, and greatly if their masses differ widely.", "An element's sites are numbered in the order in which the structure lists them.", "Wavevectors q are in the reciprocal axes of the conventional cell.", "The remaining notes are on the crystal's structure and ground state.", "The gap in r²SCAN is typically 20 to 30% too narrow, by our tests."], "caution": "Some of these results are doubtful; see the notes after them.", "values": {"conductivity_W_per_m_K": null}, "structure": {"cell": {"a": 6.997, "b": 8.063, "c": 7.62, "beta": 116.27}, "sites": [["Zn", "4c", 0.25, 0.25, 0], ["H", "8f", 0.081, 0.0485, 0.7025], ["Se", "4e", 0, 0.4149, 0.25], ["O", "4e", 0, 0.8788, 0.25], ["O", "8f", 0.0124, 0.3002, 0.078], ["O", "8f", 0.2158, 0.467, 0.8456]], "relaxed_in": "r²SCAN", "starting_structure": "a calculated one from the Materials Project"}, "ground_state": {"method": "r²SCAN", "program": "dft", "energy_above_hull_meV_per_atom": 0, "magnetic_order": "none"}, "notes_on_the_results": {"notes": ["The conductivity isn't settled, since the calculation gives its phonons a mean width of 13.1% of their frequencies, which is too wide for the method, whose limit is 8%. That width may be the method's error, since the crystal has stiff bonds, with phonons up to 3345 cm⁻¹, and where such bonds swing, as in a molecular ion, this method can overstate four-phonon scattering. Without four-phonon scattering, whose calculated rates are unsure once they are so high, the mean width would be 5.6%. The fitted force constants give no imaginary phonon.", "The solution itself came to 1.54 W/(m K), as a mean over directions. That and the figures below may be far off, and count as no values. In our tests, crystals that were too anharmonic mostly came out at 0.4 to 0.9 times their measured conductivities, but CuI at 4 times. The force constants were fitted to the forces in 78 randomly displaced supercells, with Born charges found by perturbation theory with r²SCAN.", "By direction, the solution came to 2.02 W/(m K) along a, 1.40 along b and 1.69 along c, and its principal values are 1.00, 1.40 and 2.21. The lowest lies 23° from the normal to a and b.", "The heat capacity is 3.12 MJ/(m³ K). In displacements as large as classical thermal motion's, the cubic forces are 25% of the harmonic ones. The strongest bonds set that figure, which says little of a loosely held atom. Over all the modes, most of which carry little heat, the phonons' widths are on average 13.1% of their frequencies, and would be 5.6% without four-phonon scattering. Four-phonon collisions make 37% of the scattering of those that carry the heat.", "Half of the heat is carried by phonons below 54 cm⁻¹, and nine tenths below 209, in a spectrum that reaches 3345 and whose widest gap runs from 1624 to 3277. Half is carried by free paths of over 4.4 nm, in modes that hold 0.98% of the heat capacity. Half is carried by phonons that are faster than 2.3 km/s, and half by those that live longer than 1.8 ps. These medians follow whichever modes still carry the heat, so more scattering can raise them. Those figures are of the mean over directions. In the worst one, half of the heat is carried by modes that hold 0.54% of the heat capacity, and the carriers' velocities have a median component that way of 1.5 km/s, and their lifetimes a median of 2.1 ps. In the best, those are 0.51%, 1.9 km/s and 1.8 ps.", "By frequency, in steps of 50 cm⁻¹ from zero, the shares of the heat are 42, 35, 8, 4, 2, 2, 0, 0 and 2%, with 4% above 450. By branch, counted from the lowest at each wavevector, the first 6 carry 24, 25, 22, 3, 3 and 2%, and the other 48 together 20%.", "These are the 8 modes with the largest shares of the heat on this mesh of 350 wavevectors, each with its number of equivalent wavevectors, its frequency, speed and lifetime, and their joint share: branch 3 at q = (0, 1/5, 0), ×2, 38 cm⁻¹, 4.5 km/s, 7.6 ps, 4.9%; branch 3 at q = (1/7, 0, 0), ×2, 35 cm⁻¹, 4.9 km/s, 6.3 ps, 4.1%; branch 3 at q = (1/7, 0, −1/5), ×2, 54 cm⁻¹, 5.5 km/s, 2.9 ps, 3.0%; branch 2 at q = (1/7, 0, −1/5), ×2, 26 cm⁻¹, 2.8 km/s, 9.1 ps, 2.4%; branch 3 at q = (0, 0, 1/5), ×2, 44 cm⁻¹, 4.5 km/s, 3.5 ps, 2.3%; branch 1 at q = (1/7, 0, −1/5), ×2, 21 cm⁻¹, 3.2 km/s, 5.8 ps, 1.9%; branch 1 at q = (1/7, 1/5, −1/5), ×4, 31 cm⁻¹, 2.5 km/s, 5.5 ps, 1.9%; branch 2 at q = (1/7, 1/5, −1/5), ×4, 33 cm⁻¹, 2.4 km/s, 5.8 ps, 1.8%. The modes nearest Γ also stand for the longer waves that the mesh misses, so their shares, and those of the lowest frequencies, depend on the mesh. The four-phonon rates are sampled at random, so the lifetime and share of a mode that is scattered mostly that way can be far off.", "It would be 41% higher without four-phonon scattering, the same with one isotope of each element, and the same by relaxation times. Tunnelling between modes gives 53% of it, or 0.82 W/(m K), which is left out of the shares of the heat above. Our own correction for the longest sound waves, which phono3py's mesh samples poorly, gives 7% of the conductivity. In grains of 100 nm, whose walls scatter every phonon, it is 1.47 W/(m K), or 95% as much. That includes 0.82 W/(m K) of tunnelling, which was calculated again with the walls' scattering added to the modes' widths. Of the heat in those grains, tunnelling aside, half is carried below 56 cm⁻¹ and nine tenths below 224, and the lowest three branches carry 70%. With tunnelling, the conductivity within such a grain is 1.94 W/(m K) along a, 1.34 along b and 1.62 along c. Tunnelling isn't calculated again for the mean values without four-phonon scattering and with one isotope of each element, but is held at 0.82 W/(m K).", "By the fitted force constants, the lowest optical mode at Γ is 54 cm⁻¹, with 76% of its kinetic energy on O (56% on O2 and 17% on O3) and 23% on Se; and the lowest mode of the waves that double the cell, at q = (0, 0, 1/2), is 43 cm⁻¹, with 42% of its kinetic energy on O (25% on O2 and 14% on O3), 39% on Se and 19% on Zn. A mode can be low because its atoms are heavy, so these shares needn't show which atom is held most loosely.", "At 600 K its phonons are strongly damped. Heat then also shifts their frequencies, which is left out, and can change the value by a third or more. The widths and the four-phonon share may be too high, and the conductivity too low, since the crystal has stiff bonds, with phonons up to 3345 cm⁻¹, and where such bonds swing, as in a molecular ion, this method can overstate four-phonon scattering. Hydrogen's zero-point motion is large, and its effect on the force constants is left out. In our test, r²SCAN gave LiH 1.5 times its measured conductivity, and NaH 3 times a pressed pellet's.", "A separate calculation of its harmonic spectrum, by frozen waves, found no imaginary mode at its own wavevectors."]}, "run_times": {"this_property": ["Drawing of randomly displaced supercells: 2 s on 4 vCPUs (AMD EPYC).", "r²SCAN single point, 68 runs: from 7 s (72 atoms, 6 k-points) to 18 s (90 atoms, 12 k-points) on 16 vCPUs (AMD EPYC), summing to 11 min.", "r²SCAN single point, 14 runs: from 12 s (54 atoms, 4 k-points) to 18 s (54 atoms, 2×2×2 k-mesh) on 4 vCPUs (AMD EPYC), summing to 3.7 min.", "r²SCAN DFPT permittivity and Born charges with their ground state (18 atoms, 48 k-points, further k-points of its own for the field's response): 13 s on 16 vCPUs (AMD EPYC).", "phono3py and FourPhonon, phonon Boltzmann transport with three-phonon scattering and randomly sampled four-phonon processes, after a fit of force constants to given forces (18 atoms, 350 three-phonon q-points): 5.0 min on 16 vCPUs (Intel Xeon).", "Together these used 4.7 vCPU-hours."]}}